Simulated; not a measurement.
{"formula": "C18H36F6N4NiO6S4", "space_group": "P-1", "property": "band gap", "method": {"name": "HSE06, without phonons or spin–orbit coupling, but for the values that name the coupling", "program": "dft", "known_error": "In our tests on crystals of molecules or rare-gas atoms, HSE06's gap was 2 to 4.6 eV narrower than our G₀W₀'s and 3.8 narrower than one measured band gap, though 0.3 above one edge of absorption."}, "notes": ["If this gap lies between the filled and the empty d levels of Ni, HSE06 may overstate it, since in pyrite it sets such levels over 1 eV farther apart than GW does (Zhang and Jiang, 2021, Front. Chem. 9, 747972).", "Coordinates of k are in the reciprocal axes of the conventional cell."], "structure": {"cell": {"a": 8.892, "b": 9.138, "c": 9.733, "alpha": 73.21, "beta": 70.3, "gamma": 64.18}, "sites": [["N", "2i", 0.0274, 0.8593, 0.1918], ["N", "2i", 0.2103, 0.8358, 0.9109], ["H", "2i", 0.0108, 0.8482, 0.4154], ["H", "2i", 0.0491, 0.537, 0.3517], ["H", "2i", 0.0528, 0.2897, 0.8737], ["H", "2i", 0.0849, 0.9989, 0.2884], ["H", "2i", 0.118, 0.3173, 0.5387], ["H", "2i", 0.1194, 0.7306, 0.8066], ["H", "2i", 0.201, 0.8791, 0.5536], ["H", "2i", 0.2041, 0.6057, 0.0294], ["H", "2i", 0.2186, 0.1435, 0.7687], ["H", "2i", 0.2348, 0.6459, 0.2603], ["H", "2i", 0.2893, 0.9765, 0.6171], ["H", "2i", 0.2846, 0.8211, 0.1609], ["H", "2i", 0.3023, 0.8869, 0.8788], ["H", "2i", 0.3432, 0.6862, 0.7472], ["H", "2i", 0.4048, 0.6225, 0.9902], ["H", "2i", 0.4494, 0.2083, 0.6626], ["H", "2i", 0.4443, 0.2782, 0.4717], ["H", "2i", 0.4776, 0.6315, 0.4421], ["Ni", "1a", 0, 0, 0], ["C", "2i", 0.0102, 0.0572, 0.6826], ["C", "2i", 0.0799, 0.3673, 0.6398], ["C", "2i", 0.0874, 0.2338, 0.7771], ["C", "2i", 0.1888, 0.926, 0.6498], ["C", "2i", 0.2128, 0.7473, 0.1674], ["C", "2i", 0.217, 0.784, 0.7772], ["C", "2i", 0.2658, 0.6881, 0.0238], ["C", "2i", 0.2785, 0.2418, 0.0584], ["C", "2i", 0.428, 0.3149, 0.5746], ["O", "2i", 0.1923, 0.1701, 0.3439], ["O", "2i", 0.35, 0.3563, 0.2336], ["O", "2i", 0.5014, 0.9369, 0.7831], ["S", "2i", 0.2175, 0.4744, 0.6217], ["S", "2i", 0.3355, 0.204, 0.2341], ["F", "2i", 0.1277, 0.3692, 0.0555], ["F", "2i", 0.2624, 0.1086, 0.0424], ["F", "2i", 0.3983, 0.2761, 0.9419]], "relaxed_in": "r²SCAN+rVV10", "starting_structure": "a measured one from the Crystallography Open Database"}, "values": {"band_gap_eV": 4.03, "gap_type": "direct", "valence_top_at": "zone-boundary point k = (0.5, 0.5, 0.5)", "conduction_bottom_at": "zone-boundary point k = (0.5, 0.5, 0.5)", "least_direct_gap_eV": 4.03, "band_gap_with_spin_orbit_eV": 4.02}, "ground_state": {"method": "r²SCAN+rVV10", "program": "dft", "energy_above_hull_meV_per_atom": 233, "band_gap_eV": 2.29, "magnetic_order": "none"}, "notes_on_the_results": {"notes": ["The valence bands are as high at the zone-boundary point k = (0, 0.5, 0.5), to within 0.01 eV.", "The gap with spin–orbit coupling is HSE06's, less the 0.01 eV that the coupling takes from the gap in r²SCAN on this structure.", "The remaining notes are on the crystal's structure and ground state.", "Its volume ends 5% smaller than in the measured structure from which it began. The calculation leaves out thermal and zero-point expansion."]}, "run_times": {"this_property": ["HSE06 single point with band energies (75 atoms, 18 k-points, bands at 6 k-points): 65 s on 32 vCPUs (Intel Xeon).", "r²SCAN single point, 2 runs (75 atoms): 9 s (18 k-points) and 33 s (80 k-points) on 16 vCPUs.", "r²SCAN single point with band energies, 2 runs (75 atoms, 18 k-points): 17 s (bands at 45 k-points) and 40 s (bands at 97 k-points) on 16 vCPUs (AMD EPYC).", "r²SCAN+SOC single point with band energies (75 atoms, 18 k-points, with a search for the band edges over many further k-points): 32 s on 16 vCPUs (AMD EPYC).", "Together these used 70 vCPU-minutes.", "Of these, the runs added for a study of the band edges with spin–orbit coupling (methods run: r²SCAN, r²SCAN+SOC) used 35 vCPU-minutes.", "A calculation may also rest on runs that weren't added for it."]}}